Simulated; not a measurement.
{"formula": "BeSiN2", "space_group": "Pna2_1", "property": "vacancy", "of": {"defect": "Be vacancy", "charge": 0}, "method": {"name": "r²SCAN supercell, relaxed in a fixed cell", "program": "dft", "known_error": "In 25 pure metals the vacancy's energy was 0.3 eV from the measured one on average and up to 1.1 eV off, and five vacancies other than O's in compounds with a gap were 0.2 to 1.1 eV too low; no alloy or metallic compound was checked, and of magnetic compounds only two oxides, whose O vacancies were 0.3 and 0.9 eV too high."}, "notes": ["It is in a supercell of 128 atoms that repeats every 11.0 Å.", "In the compound the chemical potential of Be is at most its element's, and wherever it is lower, the vacancy costs less by as much.", "Only the neutral defect was calculated, though in a crystal with a gap a charged one may cost less.", "The remaining notes are on the crystal's structure and ground state.", "The gap in r²SCAN is typically 20 to 30% too narrow, by our tests."], "caution": "Some of these results are doubtful; see the notes after them.", "values": {"formation_energy_with_its_atom_put_in_its_element_eV": 7.35, "the_same_with_no_atom_moved_eV": 8.01, "element_as": "hcp Be (space group P6_3/mmc)", "change_of_net_moment_muB": 2.0}, "structure": {"cell": {"a": 4.971, "b": 5.741, "c": 4.673}, "sites": [["Be", "4a", 0.083, 0.1253, 0], ["Si", "4a", 0.0851, 0.6251, -0.0003], ["N", "4a", 0.0847, 0.1281, 0.3795], ["N", "4a", 0.0791, 0.6221, 0.374]], "relaxed_in": "r²SCAN", "starting_structure": "a measured one from the Crystallography Open Database"}, "ground_state": {"method": "r²SCAN", "program": "dft", "energy_above_hull_meV_per_atom": 0, "magnetic_order": "none"}, "notes_on_the_results": {"notes": ["Relaxing moves the nearest atoms: 4 N by 0.16 Å outwards on average.", "The crystal's gap in r²SCAN is 5.80 eV, and the vacancy leaves 1.0 electrons in it, about 0.7 eV above the valence band, and 2.0 empty states in it, about 1.0 eV above the valence band (from 0.6 to 1.1 eV in this cell). Further filled levels lie up to about 0.1 eV above the valence band.", "Many real oxides, nitrides and halides trap a hole on one or two anions beside a cation's vacancy, and a functional without exact exchange tends to spread it. So such a vacancy's empty levels may lie much deeper in the gap, and nothing here shows that it is a shallow acceptor.", "A learned potential (PET-OMat) gave DFT its first guess, and found no other low minimum by pushing the atoms around this vacancy. Four further starting structures for DFT had a new bond between two of the vacancy's anions. Those gave no clearly lower form."]}, "run_times": {"this_property": ["The learned potential PET-OMat, relaxations of a supercell with a vacancy (127 atoms, 1 defect position): 58 s on 16 vCPUs (Intel Xeon).", "r²SCAN relaxation in a fixed cell, 11 runs (9 k-points): from 47 s (128 atoms, 5 steps) to 4.6 min (127 atoms, spin-polarised, 15 steps) on 16 vCPUs (AMD EPYC), summing to 27 min.", "r²SCAN single point, 23 runs (127 atoms, spin-polarised): from 55 s to 2.1 min (both of those: 9 k-points) on 16 vCPUs (AMD EPYC), summing to 28 min.", "r²SCAN single point, 2 runs (16 atoms): 7 s (72 k-points) and 10 s (128 k-points) on 4 vCPUs (AMD EPYC).", "Together these used 15 vCPU-hours.", "Its runs, timed or not, include those on the perfect crystal, but not any shared ones behind its element's energy."]}}